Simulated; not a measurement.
{"formula": "SrBi2As2", "space_group": "R-3m", "property": "Bader charges", "method": {"name": "r²SCAN+rVV10, with Bader's analysis of the density", "program": "our DFT code", "known_error": "In our tests on over 100 crystals, our DFT code's and VASP's mean charges of an element differed by 0.01 e in the median, and by about 0.3 e at most, in perchlorates, where our DFT code's match a calculation with all the electrons."}, "notes": ["A Bader charge is not an oxidation state: in a salt it's usually smaller, and in an alloy it also counts how the atoms share the space.", "Our own script averages the atoms' charges, and gives any maximum of the density on a bond between two like atoms of a non-metal or metalloid to those atoms.", "Electrons between the atoms, as in an electride, count as an atom's unless the density has a maximum there.", "The values leave out spin–orbit coupling."], "values": {"mean_charges_e": {"Sr": 1.44, "Bi": 0.31, "As": -1.03}, "mean_basin_volumes_Å3": {"Sr": 20.4, "Bi": 31.7, "As": 33.2}}, "structure": {"cell": {"a": 4.591, "c": 24.702}, "sites": [["Sr", "3a", 0, 0, 0], ["Bi", "6c", 0, 0, 0.2133], ["As", "6c", 0, 0, 0.4082]], "relaxed_in": "r²SCAN+rVV10", "starting_structure": "a calculated one from the Alexandria database"}, "ground_state": {"method": "r²SCAN+rVV10", "program": "our DFT code", "energy_above_hull_meV_per_atom": 138, "magnetic_order": "none"}, "run_times": {"this_property": ["Our DFT code, r²SCAN+rVV10 single point with Bader charges (5 atoms, 722 k-points): 19 s on 4 vCPUs (AMD EPYC)."]}}